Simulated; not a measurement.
{"property": "capture of carriers at a defect's level", "host": "α-Al₂O₃", "formula": "Al2O3", "space_group": "R-3c", "defect": "Se on a site of O", "symbol": "Se_O", "level": "(+3/+2)", "method": "Every value is calculated by DFT, and not measured, in our plane-wave PAW DFT code. Each is under its method's name: the screened hybrid HSE06; DD-r²SCAN, which is r²SCAN with a share of 1/ε∞ = 0.322 of unscreened exact exchange; the middle-range hybrid HISS; or plain r²SCAN, whose gap is too narrow. The cell has 190 sites, on r²SCAN's lattice, with one mean-value k-point and smooth cutoffs centred on 510 eV (HSE06 and HISS) and 540 eV (DD-r²SCAN and r²SCAN). Each charge's start came from a search of many sites, shapes and spins in r²SCAN and HSE06. HSE06 relaxed those starts. To find two states that a downhill path joins, one charge's structure is then given the other charge and relaxed. Each method relaxed both states at those spins, and followed each along the line through the minima, with closed shells kept unpolarised. Lower electronic states were searched for at both minima's structures, and not at the other points. The points take a looser SCF tolerance than the default, which moved a test's energy by under 0.2 meV. Where the carrier leaves its orbital on the defect, the difference of the two curves is extended as a straight line. Levels have Kumagai and Oba's correction (Phys. Rev. B 89, 195205), and count from that method's own band edges. The ions beyond the cell are added, as a second vibration that a point charge displaces, to the relaxation energies, Huang–Rhys factors, light, barriers and cross-sections. Cross-sections follow Alkauskas, Yan and Van de Walle (Phys. Rev. B 90, 075202), on each method's anharmonic curves. All take HSE06's electron–phonon coupling with the bands within 26 meV of the edge, uncorrected for the cell's charge, and a point charge's Sommerfeld factor at HSE06's harmonic mean mass. That analysis is by our own code. There is no spin–orbit coupling, dispersion term, vibrational entropy or narrowing of the gap by vibrations.", "lab_check": {"result": "This kind missed most of the marks that were set before it was compared with measurements. Only its levels passed. The figures are HSE06's, mostly for Si, Ge and GaN, and no gate oxide or silicon nitride was checked.", "levels": "Passed in HSE06 and DD-r²SCAN, and missed in the other two. 55 of 57 were found, and missed by 0.13 eV on average (10% of the gap), and by up to 0.67. DD-r²SCAN's missed by 0.13, HISS's by 0.18 and r²SCAN's by 0.28. Differences within a host missed by 0.14 eV, which is 90% of their mean size, though those over 0.2 eV had the right sign in 93% of pairs. The only three in oxides (Ga₂O₃ and ZnO) were all about 0.4 eV too shallow (34 to 71% of their depth). HSE06's gaps of GaN and AlN are 8% too narrow, and the other hybrids' 5 to 16% too wide. Oxides' gaps may be further off.", "relaxation_energies": "Missed. 20 were too large by 0.17 eV on average (53% of the measured mean), as an offset and not a factor, and the other hybrids' were larger still. In GaN about 0.07 eV of that comes from how the measured ones are defined. Changes within a host were good to 28%, and those over 0.1 eV had the right sign in 96% of pairs. Ten phonon energies were 37% too low, largely as they leave out the ions beyond the cell.", "light": "Missed. All 16 energies were too low, by 0.45 eV on average (17%; DD-r²SCAN's missed by 12% and HISS's by 11%) and by up to 1.3 in ZnO, though changes over 0.2 eV within a host all had the right sign. Ten widths in GaN were within 11% on average, but their order was unreliable.", "cross_sections": "Missed badly. 30 of 44 got a value. The 16 that release under three times their relaxation energy were off by a median factor of 10, and by up to 10⁵. The other 14 were off by a median factor of about 6,000, and by up to 10¹⁰ or more, nearly all too low, as were all 7 at attractive centres.", "barriers": "Missed. The cross-sections' own had a value for only 11, which missed by 0.02 eV on average, or as much as their size. Of the 16 classical barriers on the curves, 8 were under 0.1 eV, and the rest were 0.12 to 2.3 eV. So a high barrier or a small cross-section here doesn't show that the real capture is slow."}, "known_error": "A random sample, of 69 levels of 25 defects, was repeated in HSE06 in a cell about twice as large, at one k-point. In gaps over 2 eV the levels moved by 0.3% of the gap on average, the relaxation energies by 1.5% of their mean and the barriers by 5% of theirs. In narrower gaps those were 1.3%, 7% and 27%, the last mostly in a few cases. Cross-sections typically moved under twofold, but at worst by over 10⁵ (in Ge). By the later, fuller set of those repeats, about one in nine distances between the minima, and one in seven Huang–Rhys factors, moved by 10% or more. Searching 26 crossings in all coordinates changed their barriers by about 20% of their mean, and lowered 5 by over 0.1 eV. In a small cell, VASP's HSE06 repeated 172 sums of the two relaxation energies to 0.3% of their mean in the wider gaps, and to 0.5% in the narrower. In one more it ended in another electronic state, and was 55% higher. A barrier that rests on an extended curve is rough. Searching 47 defects again, with three times the random moves, found a state that was over 0.1 eV lower at 5 of their 154 stable charges (3%), all in oxides.", "definitions": "Q is the mass-weighted distance along the straight line from the higher charge's minimum (x = 0) to the lower's (x = 1). A charge's relaxation energy is its energy at the other's structure above its own minimum. Its phonon energy is from the cell's curvature along Q about that minimum, and its Huang–Rhys factor counts the phonons in its relaxation. A barrier on the curves is the least classical energy at which the two states meet, with the carrier at its band's edge. Tunnelling or a crossing off the line can make a real activation energy far lower, and a repulsive centre's field adds to it. Marcus's is (released − λ)²/4λ, for the mean relaxation energy λ, where the two are within twofold. A capture is inverted if it releases more than the final charge's relaxation energy. Light's energies are vertical ones, between the level and that band's edge. They're given where they lie in the gap and both charges keep the carrier on the defect, and don't show that it glows. A width is at half height, for a Gaussian. It takes one vibration along the line for all those in the cell, and so is narrower than they would give wherever soft and stiff ones both take part. A cross-section is for direct capture by many phonons alone, into one final structure, and is the coefficient over √(3kT/m), with the density-of-states mass. It leaves out capture through excited or hydrogen-like states, other vibrations, Auger capture and light, so a real one can be far larger. The carrier is taken to be in its band, though many oxides trap holes by themselves. A host's atom between the sites, with an empty site beside it, has sometimes just swung aside by about 1 Å, with its bonds whole. A small v is a vacancy.", "notes_with_values_in_HSE06_unless_they_name_another_method": ["Some of these results are doubtful; see the notes after them."], "band_gap_eV": {"HSE06": 8.11, "DD-r²SCAN": 10.15, "HISS": 9.45, "r²SCAN": 7.15}, "level_above_valence_band_eV": {"HSE06": 1.19, "DD-r²SCAN": 2.13, "HISS": 1.65, "r²SCAN": 0.51}, "distance_between_the_minima_u½Å": {"HSE06": 2.43, "DD-r²SCAN": 2.59, "HISS": 2.57, "r²SCAN": 2.23}, "longest_move_of_an_atom_Å": {"HSE06": 0.19, "DD-r²SCAN": 0.21, "HISS": 0.21, "r²SCAN": 0.18}, "part_of_each_relaxation_energy_from_ions_beyond_the_cell_eV": 0.39, "states": [{"charge": 3, "net_spin_μB": 1, "structure_in_HSE06": "One Se lies 0.88 Å from a 4-fold site of O, with 2 O at 1.80 to 2.32 Å and 3 Al at 2.29 to 2.50 Å. One Al lies between the sites, with 4 O at 1.71 to 1.91 Å and 1 Se at 2.29 Å. A 6-fold site of Al is empty, 1.18 Å from the Se and 1.21 Å from the Al. Those two atoms are 2.29 Å apart.", "relaxation_energy_eV": {"HSE06": 1.25, "DD-r²SCAN": 1.41, "HISS": 1.41, "r²SCAN": 1.06}, "phonon_energy_meV": {"HSE06": 36, "DD-r²SCAN": 37, "HISS": 38, "r²SCAN": 36}, "Huang_Rhys_factor": {"HSE06": 27.0, "DD-r²SCAN": 31.0, "HISS": 31.0, "r²SCAN": 22.0}}, {"charge": 2, "net_spin_μB": 0, "structure_in_HSE06": "One Se lies 0.72 Å from a 4-fold site of O, with 1 O at 1.85 Å and 4 Al at 2.28 to 2.83 Å. One Al lies between the sites, with 4 O at 1.72 to 2.03 Å and 1 Se at 2.28 Å. A 6-fold site of Al is empty, 1.35 Å from the Se and 1.06 Å from the Al. Those two atoms are 2.28 Å apart.", "relaxation_energy_eV": {"HSE06": 1.54, "DD-r²SCAN": 1.73, "HISS": 1.72, "r²SCAN": 1.36}, "phonon_energy_meV": {"HSE06": 40, "DD-r²SCAN": 41, "HISS": 41, "r²SCAN": 40}, "Huang_Rhys_factor": {"HSE06": 32.0, "DD-r²SCAN": 36.0, "HISS": 36.0, "r²SCAN": 28.0}}], "electron_capture": {"reaction": "Se_O(+3) + e⁻ → Se_O(+2)", "centre": "attractive", "energy_released_eV": {"HSE06": 6.93, "DD-r²SCAN": 8.02, "HISS": 7.79, "r²SCAN": 6.64}, "barrier_on_the_curves_eV": {"HSE06": "over 2.5", "DD-r²SCAN": "over 2.5", "HISS": "over 2.5", "r²SCAN": "over 2.5"}, "Marcus's_barrier_eV": {"HSE06": "over 2.5", "DD-r²SCAN": "over 2.5", "HISS": "over 2.5", "r²SCAN": "over 2.5"}, "emitted_light_eV": {"HSE06": 5.39, "DD-r²SCAN": 6.29, "HISS": 6.07, "r²SCAN": 5.28}, "its_width_at_0_K_eV": {"HSE06": 0.72, "DD-r²SCAN": 0.76, "HISS": 0.76, "r²SCAN": 0.7}, "absorbed_light_that_frees_the_carrier_eV": {"DD-r²SCAN": 9.43, "HISS": 9.2}, "doubts_on_the_cross_section": "In HSE06 the capture releases over three times its relaxation energy, where one vibration gives far too little, and other routes usually take over. An attractive centre often captures much faster through its hydrogen-like states.", "direct_multiphonon_cross_section_at_300_K_cm²": {"HSE06": "under 1e-24", "DD-r²SCAN": "under 1e-24", "HISS": "under 1e-24", "r²SCAN": "under 1e-24"}, "in_HSE06": {"coupling_eV_per_u½Å": 0.0076, "coupling_taken_at": "Se_O(+2)", "Sommerfeld_factor_at_300_K": 30.0}}, "hole_capture": {"reaction": "Se_O(+2) + h⁺ → Se_O(+3)", "centre": "repulsive", "energy_released_eV": {"HSE06": 1.19, "DD-r²SCAN": 2.13, "HISS": 1.65, "r²SCAN": 0.51}, "barrier_on_the_curves_eV": {"HSE06": 0.0, "HISS": 0.01, "r²SCAN": 0.09}, "Marcus's_barrier_eV": {"HSE06": 0.01, "DD-r²SCAN": 0.05, "HISS": 0.0, "r²SCAN": 0.1}, "emitted_light_eV": {"DD-r²SCAN": 0.72, "HISS": 0.24}, "absorbed_light_that_frees_the_carrier_eV": {"HSE06": 2.72, "DD-r²SCAN": 3.86, "HISS": 3.38, "r²SCAN": 1.87}, "doubts_on_the_cross_section": "A point charge overstates the repulsion of so heavy or weakly screened a carrier.", "direct_multiphonon_cross_section_at_300_K_cm²": {"HSE06": 8.8e-20, "DD-r²SCAN": 7.7e-21, "HISS": 7.2e-20, "r²SCAN": 5.1e-21}, "its_range_among_the_hybrids_in_decades": 1.1, "in_HSE06": {"coupling_eV_per_u½Å": 0.031, "coupling_taken_at": "Se_O(+3)", "Sommerfeld_factor_at_300_K": 5.9e-06, "coefficient_at_300_K_cm³_per_s": 7e-13, "cross_section_cm²": {"150 K": 2.5e-21, "450 K": 4.3e-19}, "its_activation_energy_near_300_K_eV": 0.11}}, "agreement_between_methods": {"the_level_lies": {"in the gap's lower half": "HSE06, DD-r²SCAN, HISS and r²SCAN"}, "the_lower_barrier_on_the_curves_is": {"the hole's": "HSE06, DD-r²SCAN, HISS and r²SCAN"}, "the_electron's_capture_is": {"inverted": "HSE06, DD-r²SCAN, HISS and r²SCAN"}, "the_hole's_capture_is": {"not inverted": "HSE06 and r²SCAN", "inverted": "DD-r²SCAN and HISS"}, "range_of_λ_among_the_hybrids_as_percent_of_its_mean": 12}, "atoms_in_HSE06": {"orbital_that_takes_the_carrier": "By Löwdin's projections at x = 0.5 and one k-point, which can make like atoms differ, it has 41% on Se1 (mostly p), 26% on O6 (mostly p) and 7% on O7 (mostly p), and 2% on the half of the atoms that is furthest from the defect.", "bonds_and_near_distances_that_change_most_Å_from_+3_to_+2": ["Se1–O6 2.32 → 2.58", "Al4–Se1 2.499 → 2.322", "Al6–Se1 2.977 → 2.834", "Al2–O8 1.947 → 2.086", "O5–Al1 1.906 → 2.035", "Al7–O6 1.880 → 1.774", "Al5–O6 1.921 → 1.839"], "columns": "atom | place at x = 0, in Å from the defect's middle | move to x = 1, in Å | moments at x = 0 and 1, in μB | Bader charges likewise", "nearest_atoms": ["Se1 | 0.47 1.04 -0.01 | 0.04 0.13 -0.14 | 0.41 0.00 | 0.12 -0.37", "Al1 | -0.58 -0.98 -0.18 | 0.09 0.12 0.02 | 0.01 0.00 | 2.54 2.54", "O1 | -1.86 0.01 -0.72 | 0.01 0.01 0.01 | 0.01 0.00 | -1.73 -1.74", "O2 | 0.90 -1.74 -0.66 | 0.01 0.00 0.01 | 0.00 0.00 | -1.72 -1.73", "O3 | -0.61 -1.39 1.53 | 0.00 0.01 -0.01 | 0.00 0.00 | -1.72 -1.72", "O4 | -0.58 1.35 1.41 | 0.02 0.02 -0.07 | 0.00 0.00 | -1.37 -1.39", "O5 | -1.37 -2.66 -0.62 | 0.02 0.00 0.01 | 0.00 0.00 | -1.74 -1.73", "O6 | 1.68 0.03 1.68 | 0.03 -0.11 0.08 | 0.28 0.00 | -1.48 -1.69", "Al2 | 2.69 1.35 0.84 | -0.09 -0.12 0.03 | 0.03 0.00 | 2.57 2.57", "Al3 | 0.24 -3.03 0.78 | -0.01 0.03 -0.01 | 0.00 0.00 | 2.58 2.58", "Al4 | -0.03 2.88 -1.63 | -0.04 0.00 0.01 | 0.04 0.00 | 2.56 2.56", "O7 | -1.60 2.58 -0.68 | -0.09 0.05 -0.04 | 0.07 0.00 | -1.68 -1.72", "Al5 | 0.18 -0.09 2.87 | 0.05 -0.03 -0.02 | 0.01 0.00 | 2.59 2.59", "Al6 | 2.62 1.34 -2.06 | 0.00 0.01 0.02 | 0.00 0.00 | 2.57 2.57", "O8 | 3.16 2.54 -0.63 | 0.01 0.00 -0.02 | 0.00 0.00 | -1.72 -1.72", "Al7 | 2.55 -1.47 2.41 | 0.01 -0.01 0.03 | 0.01 0.00 | 2.59 2.59"]}, "curves_in_HSE06": {"columns": "x | Q in u½Å | the cell's energy in eV above its own minimum, of Se_O(+3) | of Se_O(+2). Brackets mark a point that the curve leaves out, as one charge's electrons are changing their state there or before it, and a dash one that wasn't obtained.", "points": ["-1.56 | -3.80 | 2.609 | 7.704", "-1.17 | -2.84 | 1.412 | 5.482", "-0.78 | -1.90 | 0.612 | 3.675", "-0.39 | -0.95 | 0.150 | 2.229", "0.00 | 0.00 | 0.000 | 1.141", "0.25 | 0.61 | 0.057 | 0.640", "0.50 | 1.22 | 0.224 | 0.283", "0.75 | 1.82 | 0.493 | 0.071", "1.00 | 2.43 | 0.853 | 0.000", "1.35 | 3.28 | 1.493 | 0.140", "1.73 | 4.20 | (2.309) | 0.601", "2.11 | 5.12 | – | 1.404", "2.50 | 6.08 | – | 2.607"]}, "host_crystal": {"primitive_cell_Å": ["-4.7596 0.0000 0.0000", "2.3798 -4.1219 0.0000", "-2.3798 1.3740 4.3321"], "supercell_matrix": [[-2, -3, -1], [0, 2, -1], [3, 0, -1]], "nearest_image_Å": 12.7, "means_over_directions_in_r²SCAN": {"optical_permittivity": 3.1, "static_permittivity": 10.1, "mean_longitudinal_optical_phonon_meV": 108}, "masses_of_one_band_and_valley_in_HSE06": {"electron": {"density_of_states": 0.38, "harmonic_mean": 0.38}, "hole": {"density_of_states": 2.1, "harmonic_mean": 0.9}}}, "notes_on_the_results": {"notes_with_values_in_HSE06_unless_they_name_another_method": ["This Se_O(+3) lies 0.41 eV above the lowest that was found at that charge, and so is metastable. The level between the two charges' lowest states is at 1.60 eV from the valence band's edge.", "Se_O(+3) is never the lowest charge (a negative U), by at least 0.86 eV: +4 and 0 are equal at 2.39 eV from the valence band's edge.", "Se_O(+2) is never the lowest charge (a negative U), by at least 0.07 eV: +4 and 0 are equal at 2.39 eV from the valence band's edge."]}, "run_times": ["HSE06 relaxation and search for lower electronic states in our DFT code, 4 runs (190 atoms): 19 to 25 s each on one H100.", "HSE06 in our DFT code: both charges' relaxations, the points of both curves, and the searches for lower electronic states (190 atoms): 143 s on one H100.", "HSE06 relaxation of the perfect supercell, and band edges in the primitive cell, in our DFT code (190 atoms): 22 s on one H200.", "HSE06 electron–phonon couplings with the band edges in our DFT code (190 atoms): 111 s on one H100.", "DD-r²SCAN in our DFT code: both charges' relaxations, the points of both curves, and the searches for lower electronic states (190 atoms): 186 s on one H100.", "DD-r²SCAN relaxation of the perfect supercell, and band edges in the primitive cell, in our DFT code (190 atoms): 14 s on one H200.", "HISS in our DFT code: both charges' relaxations, the points of both curves, and the searches for lower electronic states (190 atoms): 217 s on one H100.", "HISS relaxation of the perfect supercell, and band edges in the primitive cell, in our DFT code (190 atoms): 28 s on one H200.", "r²SCAN in our DFT code: both charges' relaxations, the points of both curves, and the searches for lower electronic states (190 atoms): 772 s on 32 vCPUs (AMD EPYC 9755).", "r²SCAN relaxation of the perfect supercell, and band edges in the primitive cell, in our DFT code (190 atoms): 12 s on 32 vCPUs (AMD EPYC)."]}